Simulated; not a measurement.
{"formula": "Sc6P2TeSe3", "space_group": "C2/m", "property": "electric field gradients and quadrupole couplings", "method": {"name": "r²SCAN", "program": "dft", "known_error": "In our tests on 74 crystals, 83 quadrupole couplings of various elements lay typically 10% from the measured ones, and within 25% four times in five, though small ones can be far off."}, "notes": ["The gradients are for atoms at rest. Vzz is the tensor's principal value of largest size. A coupling is the size of eQVzz/h, for the isotope's tabulated quadrupole moment Q (Stone, IAEA, INDC(NDS)-0833, 2021). A site's number counts its element's sites in the structure's order.", "Spin–orbit coupling is left out, which can move the gradients at and beside Te. In our tests it moved some heavy elements' by next to nothing, and Bi's in Bi₂Se₃ by over half."], "caution": "Some of these results are doubtful; see the notes after them.", "values": {"sites": {"Sc1": {"Vzz_1e21_V_per_m2": 0.51, "asymmetry": 0.85, "Vzz_axis": "at 71° to its shortest bond (to P)", "isotope": "45Sc", "quadrupole_coupling_size_MHz": 2.7, "highest_NQR_line_MHz": 0.533}, "Sc2": {"Vzz_1e21_V_per_m2": 0.42, "asymmetry": 0.6, "Vzz_axis": "towards a neighbouring Te", "isotope": "45Sc", "quadrupole_coupling_size_MHz": 2.24, "highest_NQR_line_MHz": 0.462}, "Sc3": {"Vzz_1e21_V_per_m2": -0.36, "asymmetry": 0.79, "Vzz_axis": "at 29° to its shortest bond (to P)", "isotope": "45Sc", "quadrupole_coupling_size_MHz": 1.94, "highest_NQR_line_MHz": 0.387}, "P": {"Vzz_1e21_V_per_m2": -0.45, "asymmetry": 0.42}, "Te": {"Vzz_1e21_V_per_m2": 4.21, "asymmetry": 0.09}, "Se1": {"Vzz_1e21_V_per_m2": 3.79, "asymmetry": 0.45}, "Se2": {"Vzz_1e21_V_per_m2": 2.41, "asymmetry": 0.68}}}, "structure": {"cell": {"a": 16.937, "b": 3.864, "c": 7.822, "beta": 103.21}, "sites": [["Sc", "4i", 0.1744, 0, 0.5714], ["Sc", "4i", 0.1765, 0, 0.1191], ["Sc", "4i", 0.4871, 0, 0.7224], ["P", "4i", 0.3314, 0, 0.6612], ["Te", "2a", 0, 0, 0], ["Se", "2c", 0, 0, 0.5], ["Se", "4i", 0.3381, 0, 0.1638]], "relaxed_in": "r²SCAN", "starting_structure": "a calculated one from the Alexandria database"}, "ground_state": {"method": "r²SCAN", "program": "dft", "energy_above_hull_meV_per_atom": 39, "magnetic_order": "none"}, "notes_on_the_results": {"notes": ["At P, Te, Se1 and Se2, a coarser mesh of k-points may change the gradient by up to a quarter, or by 0.04 × 10²¹ V/m² where it is small.", "Where the asymmetry is near 1, Vzz's sign and axis say little."]}, "run_times": {"this_property": ["r²SCAN single point with electric field gradients, 2 runs (12 atoms): 14 s (405 k-points) and 28 s (864 k-points) on 16 vCPUs (AMD EPYC)."]}}